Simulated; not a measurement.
{"formula": "MgCdTe2", "space_group": "P3m1", "property": "point defect", "of": {"defect": "Cd on Te's site", "site": ["Te", "1a", 0, 0, 0.6266]}, "method": {"name": "HSE06 supercell at one k-point, with the atoms held where r²SCAN+rVV10 left them after a search in PBEsol, and corrected for its size", "program": "VASP 6.6.1, with our DFT code for the band gap and the permittivities, and pydefect 0.10.1 for the correction", "known_error": "This sort of defect wasn't checked systematically, but donors' levels deeper than 0.1 eV were 0.3 eV from measured ones on average, and anion vacancies' 0.5 eV."}, "notes": ["Charges from +2 to −4 were calculated, in a supercell of 48 atoms whose images lie 11.8 Å apart. There, at one mean-value k-point, away from Γ, VASP relaxed 25 defect structures with PBEsol, and then, with r²SCAN+rVV10, the best at each charge that the defect held. A relaxation stops, often at its first step in the second functional, once it is predicted to gain under 4 meV more in the first or 8 meV in the second, and that gain is counted. One that runs out of steps may have up to 50 meV left. The size correction (after Kumagai and Oba) uses a static permittivity of 8.5 to 8.7 by axis. Of two sites it is on the one that is lowest at a charge of −4, by 0.90 eV in PBEsol. Its other charges were started only there, and on another site its levels may differ.", "Only the nearest neighbours are listed, so longer bonds may be left out.", "The remaining notes are on the crystal's structure and ground state.", "The gap in r²SCAN+rVV10 is typically 20 to 30% too narrow, by our tests.", "With spin–orbit coupling a gap in r²SCAN+rVV10 is usually too narrow, so it needn't be nearer the real one than the gap without."], "caution": "Some of these results are doubtful; see the notes after them.", "values": {"host_band_gap_eV": 2.22, "stable_charges": [2, 1, 0, -1], "transition_levels": [{"charges": "+2/+1", "above_valence_band_eV": 1.32, "below_conduction_band_eV": 0.9}, {"charges": "+1/0", "above_valence_band_eV": 1.36, "below_conduction_band_eV": 0.86}, {"charges": "0/-1", "above_valence_band_eV": 2.19, "below_conduction_band_eV": 0.03}]}, "structure": {"cell": {"a": 4.584, "c": 7.483}, "sites": [["Mg", "1a", 0, 0, 0], ["Cd", "1b", "1/3", "2/3", 0.4951], ["Te", "1a", 0, 0, 0.6266], ["Te", "1b", "1/3", "2/3", 0.1175]], "relaxed_in": "r²SCAN+rVV10", "starting_structure": "a calculated one from the Alexandria database"}, "ground_state": {"method": "r²SCAN+rVV10", "program": "our DFT code", "energy_above_hull_meV_per_atom": 4, "magnetic_order": "none"}, "notes_on_the_results": {"notes": ["VASP then ran HSE06 on five of the defect's structures and on the perfect cell, with the atoms held. Those are the states that were stable in r²SCAN or might become so, and the hybrid hasn't tested any other charge. The valence-band top is the perfect cell's highest level, moved by r²SCAN's step from its k-point to the true top, and the gap of 2.2 eV is HSE06's by our DFT code. These values leave out spin–orbit coupling, which narrows the ground state's gap by 0.25 eV.", "As the Fermi level rises through the gap, the defect's charge goes from +2 to +1, then 0, then −1. (+2/+1) lies 1.32 eV above the valence-band top and 0.90 eV below the conduction-band bottom. (+1/0) lies 1.36 eV above the valence-band top and 0.86 eV below the conduction-band bottom. (0/−1) lies 2.19 eV above the valence-band top and 0.03 eV below the conduction-band bottom.", "Counting from the valence-band top, the study from r²SCAN+rVV10's energies, in the same gap, has (+2/+1) at 1.15 eV; (+1/0) at 1.20 eV; (0/−1) at 2.13 eV.", "At a charge of −1, with one unpaired electron and 58% of the atoms' spin on three Cd, it has 3 Cd at 2.70 to 2.73 Å and 1 Mg at 2.99 Å, where Te had 1 Mg at 2.79 Å and 3 Cd at 2.82 Å, and lies 0.3 Å off the site, and one Cd atom has moved 1.5 Å off its site. At a charge of 0, it has 3 Cd at 2.71 to 2.98 Å, where Te had 1 Mg at 2.79 Å and 3 Cd at 2.82 Å (of which 1 Mg is now 3.82 Å away), and lies 0.7 Å off the site, and one Mg atom has moved 1.5 Å away from the defect's site. At a charge of +1, with one unpaired electron and 59% of the atoms' spin on three Cd, it has 3 Cd at 2.82 to 3.08 Å, where Te had 1 Mg at 2.79 Å and 3 Cd at 2.82 Å (of which 1 Mg is now 4.37 Å away), and one Mg atom has moved 1.4 Å away from the defect's site. At a charge of +2, it has 2 Cd at 3.02 Å, where Te had 1 Mg at 2.79 Å and 3 Cd at 2.82 Å (of which 1 Mg is now 3.75 Å away and 1 Cd is now 4.44 Å away), and lies 1.1 Å off the site, and one Mg atom has moved 1.6 Å away from the defect's site.", "The charge +1 is stable by only 0.02 eV, which is within this method's error, so it may not be stable at all. The level (0/−1) lies so near the conduction-band bottom that the charge −1 may not be stable.", "Another form of this crystal is 1 meV per atom lower, so this one may be unstable to a distortion that this supercell can't hold."]}, "run_times": {"this_property": ["Our DFT code, r²SCAN single point, 2 runs (4 atoms): 5 s (75 k-points) and 7 s (320 k-points) on 4 vCPUs (AMD EPYC).", "Our DFT code, r²SCAN single point with band energies, 3 runs (4 atoms): from 5 s (75 k-points, bands at 7 k-points) to 9 s (75 k-points, bands at 68 k-points) on 4 vCPUs (AMD EPYC), summing to 22 s.", "Our DFT code, HSE06 single point with band energies (4 atoms, 75 k-points, bands at 1 k-point): 17 s on 16 vCPUs (AMD EPYC).", "Our DFT code, r²SCAN DFPT Γ-point phonons, permittivity and Born charges with their ground state (4 atoms, 144 k-points, further k-points of its own for the field's response): 69 s on 4 vCPUs (AMD EPYC).", "pydefect, finite-size charge corrections, 30 runs: 2 to 3 s each on 4 vCPUs, summing to 72 s.", "Its runs, timed or not, include those on the perfect crystal, and the semilocal search for the defect's structures."]}}